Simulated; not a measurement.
{"formula": "Zn3In2Se6", "space_group": "R3", "property": "infrared spectrum", "method": {"name": "r²SCAN+rVV10, from the harmonic vibrations at Γ and the Born charges, with the response to a field in r²SCAN", "program": "dft", "known_error": "In our tests of r²SCAN on 200 measured infrared and Raman lines of 41 crystals, half of the frequencies were within 1.6% and nine in ten within 7%, soft ones worst, but no intensity was compared with a measurement."}, "notes": ["By symmetry, the optical modes are 10A + 10E, seen in both Raman and infrared spectra.", "Only a few kinds of bond are examined in naming a mode's motion, so it may also stretch others.", "The lines are at their harmonic, transverse frequencies. Stability away from Γ wasn't calculated. Intensities are areas, averaged over directions and for a mole of the formula as it's written. A relative one has the largest as 100. Brackets give the direction of the field that is absorbed. Only the main shares of the kinetic energy are given.", "The remaining notes are on the crystal's structure and ground state.", "The gap in r²SCAN+rVV10 is typically 20 to 30% too narrow, by our tests."], "values": {"infrared_active_lines": 20, "strongest_line_cm-1": 208, "its_intensity_km_per_mol": 382, "total_intensity_km_per_mol": 1848, "highest_polar_longitudinal_frequency_cm-1": 251, "lines": [{"frequency_cm-1": 46, "symmetry": "E (⊥ c)", "relative_intensity": 0, "raman_active": true, "kinetic_energy": "Se 47%, Zn 26%, In 26%"}, {"frequency_cm-1": 58, "symmetry": "A (∥ c)", "relative_intensity": 0, "raman_active": true, "kinetic_energy": "In 55%, Se 33%"}, {"frequency_cm-1": 66, "symmetry": "E (⊥ c)", "relative_intensity": 2, "raman_active": true, "kinetic_energy": "Se 45%, Zn 44%"}, {"frequency_cm-1": 71, "symmetry": "A (∥ c)", "relative_intensity": 9, "raman_active": true, "kinetic_energy": "Se 59%, In 23%, Zn 18%"}, {"frequency_cm-1": 85, "symmetry": "E (⊥ c)", "relative_intensity": 0, "raman_active": true, "kinetic_energy": "Se 44%, In 35%, Zn 21%"}, {"frequency_cm-1": 95, "symmetry": "E (⊥ c)", "relative_intensity": 4, "raman_active": true, "kinetic_energy": "Zn 52%, Se 33%, In 16%"}, {"frequency_cm-1": 133, "symmetry": "A (∥ c)", "relative_intensity": 0, "raman_active": true, "kinetic_energy": "Se 72%, Zn 20%"}, {"frequency_cm-1": 153, "symmetry": "A (∥ c)", "relative_intensity": 5, "raman_active": true, "kinetic_energy": "Zn 83%", "motion": "stretches Zn–Se"}, {"frequency_cm-1": 168, "symmetry": "E (⊥ c)", "relative_intensity": 25, "raman_active": true, "kinetic_energy": "Se 82%", "motion": "stretches Zn–Se"}, {"frequency_cm-1": 175, "symmetry": "A (∥ c)", "relative_intensity": 12, "raman_active": true, "kinetic_energy": "Se 47%, Zn 45%"}, {"frequency_cm-1": 178, "symmetry": "E (⊥ c)", "relative_intensity": 68, "raman_active": true, "kinetic_energy": "Se 67%, Zn 30%", "motion": "stretches Zn–Se"}, {"frequency_cm-1": 185, "symmetry": "A (∥ c)", "relative_intensity": 70, "raman_active": true, "kinetic_energy": "Se 73%, Zn 17%"}, {"frequency_cm-1": 193, "symmetry": "E (⊥ c)", "relative_intensity": 42, "raman_active": true, "kinetic_energy": "Se 59%, Zn 40%", "motion": "stretches Zn–Se"}, {"frequency_cm-1": 195, "symmetry": "A (∥ c)", "relative_intensity": 11, "raman_active": true, "kinetic_energy": "Se 91%"}, {"frequency_cm-1": 200, "symmetry": "A (∥ c)", "relative_intensity": 18, "raman_active": true, "kinetic_energy": "Se 65%, In 28%"}, {"frequency_cm-1": 208, "symmetry": "E (⊥ c)", "relative_intensity": 100, "raman_active": true, "kinetic_energy": "Se 56%, In 43%"}, {"frequency_cm-1": 208, "symmetry": "A (∥ c)", "relative_intensity": 27, "raman_active": true, "kinetic_energy": "Se 67%, In 29%"}, {"frequency_cm-1": 222, "symmetry": "E (⊥ c)", "relative_intensity": 23, "raman_active": true, "kinetic_energy": "Se 64%, In 36%"}, {"frequency_cm-1": 231, "symmetry": "A (∥ c)", "relative_intensity": 17, "raman_active": true, "kinetic_energy": "Zn 68%, Se 31%", "motion": "stretches Zn–Se"}, {"frequency_cm-1": 238, "symmetry": "E (⊥ c)", "relative_intensity": 50, "raman_active": true, "kinetic_energy": "Se 50%, Zn 49%", "motion": "stretches Zn–Se"}]}, "structure": {"cell": {"a": 6.956, "c": 19.848}, "sites": [["Zn", "9b", 0.0016, 0.3139, 0], ["In", "3a", 0, 0, 0.1632], ["In", "3a", 0, 0, 0.4964], ["Se", "3a", 0, 0, 0.2957], ["Se", "3a", 0, 0, 0.6279], ["Se", "3a", 0, 0, 0.9503], ["Se", "9b", 0.0363, 0.3699, 0.456]], "relaxed_in": "r²SCAN+rVV10", "starting_structure": "a calculated one, made by putting other elements into a structure from the Materials Project or the Crystallography Open Database and relaxing it with the learned potential PET-OMat"}, "ground_state": {"method": "r²SCAN+rVV10", "program": "dft", "energy_above_hull_meV_per_atom": 19, "magnetic_order": "none"}, "notes_on_the_results": {"notes": ["The Born charges, as means over directions and each element's atoms, are 2.02 for Zn, 2.79 for In and −1.94 for Se. A line's dipole needn't follow from the mean Born charges, since their principal values run from −2.42 to −0.93 for Se."]}, "run_times": {"this_property": ["r²SCAN+rVV10 finite-difference Γ-point phonons with their ground state (11 atoms, 98 k-points): 2.8 min on 16 vCPUs (AMD EPYC).", "r²SCAN DFPT permittivity and Born charges with their ground state (11 atoms, 98 k-points, further k-points of its own for the field's response): 61 s on 16 vCPUs (AMD EPYC).", "Together these used 62 vCPU-minutes."]}}